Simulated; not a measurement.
{"formula": "TmNi2Ge2", "space_group": "I4/mmm", "property": "optical response and colour of a metal", "method": {"name": "r²SCAN", "program": "our DFT code", "known_error": "In our tests on 21 metals, its reflectance near 633 nm missed the measured one by 4 percentage points in the median, but by 19 to 28 in copper, TiN and AuAl₂, and in an earlier test by 38 in VN."}, "notes": ["The spectrum is that of independent particles, without local fields or spin–orbit coupling. The free electrons' damping isn't calculated, but taken as 0.1 eV. The transitions between bands are smeared by 0.1 eV, and their lifetimes, which would smooth peaks and dips, are left out.", "A reflectance is a flat surface's at normal incidence, and the colour is that of its mirror reflection in daylight. They and ε are means over polarisations. The film is free-standing and has that mean ε, and the sunlight is AM1.5G. The sphere is far smaller than the wavelength, and a value for a range is a mean over photon energy.", "The lowest plasmon is taken as the first energy at which ε₁ rises through zero with an ε₂ under 2, or under 5 if that zero is sharp. The strongest peak of energy loss can lie far higher. Over 8 eV ε₁ often grazes zero, so the plasmon can be many eV wide, and another zero could have counted. Its energy hasn't been tested against measurement."], "structure": {"cell": {"a": 4.008, "c": 9.662}, "sites": [["Tm", "2a", 0, 0, 0], ["Ni", "4d", 0, 0.5, 0.25], ["Ge", "4e", 0, 0, 0.3719]], "relaxed_in": "r²SCAN", "starting_structure": "a calculated one from the Materials Project"}, "values": {"unscreened_plasma_energy_of_free_electrons_eV": 5.06, "least_unscreened_plasma_energy_over_polarisations_eV": 4.54, "polarisation_of_plasmon_and_onset": "along c", "lowest_plasmon_eV": 16.49, "interband_onset_eV": null, "reflectance_percent": {"450 nm": 40, "550 nm": 38, "633 nm": 44, "650 nm": 47}, "permittivity_at_633_nm": {"ε1": -0.85, "ε2": 10}, "interband_ε2": {"0.5 eV": 53, "0.75 eV": 33, "1 eV": 22, "1.25 eV": 13, "1.5 eV": 11, "2 eV": 9.3, "3 eV": 10, "5 eV": 8.7}, "plasmonic_quality_−ε1/ε2_at_633_nm": 0.09, "colour_CIELAB": {"L*": 69, "a*": 3, "b*": -1, "C*": 3}, "sunlight_absorbed_by_an_opaque_piece_percent": 44, "daylight_through_a_10_nm_film_percent": 41, "width_of_hyperbolic_range_eV": 0.0, "absorption_of_a_small_sphere_in_water_um2_per_um3": {"400 to 700 nm": 20, "700 to 1350 nm": 7.8}, "mean_interband_ε2_from_800_to_2500_nm": 24}, "ground_state": {"method": "r²SCAN", "program": "our DFT code", "energy_above_hull_meV_per_atom": 0, "magnetic_order_without_4f_moments": "none"}, "notes_on_the_results": {"notes": ["Our DFT code found the electrons' ground state again for the spectrum, with its own PAW datasets, at the structure that an earlier build had relaxed. The spectrum's ε₁ includes, at each photon energy, the part from the empty bands above those that are summed, and from the atoms' cores where their datasets allow that.", "The free electrons' plasma energy is 5.06 eV (4.5 across c and 6.0 along c). The plasmon is given for light polarised along c, where the crystal conducts best. That polarisation's ε₁ first rises through zero at 2.02 eV, but with an ε₂ of 5.5 that is too damped to count as a plasmon. The lowest zero that is sharp, or has little loss, is the plasmon at 16.49 eV.", "Up to 8 eV, the mean ε₂ of the transitions between bands has a local peak of 10 at 6.0 eV. For light polarised along c, the ε₂ of the transitions between bands is already over 1 at 0.3 eV, the lowest energy that is looked at, so no onset is given. A clear window, in which it stays under 1 just above the plasmon, is looked for only where the plasmon lies under 5 eV.", "At 633 nm, depending on the polarisation, it reflects 47% across c and 38% along c, a contrast of 9 points.", "Between 0.5 and 5 eV, a small sphere of it in water absorbs with its most prominent peak at 1.88 eV, where its cross-section for each volume is 23 μm² per μm³ and ε is −3.0 + 5.0i for the polarisation that absorbs most. By 5 eV that cross-section has risen further, to 41. The sphere's plasmon needs ε₁ near −3.5 and a small ε₂.", "From 6.83 eV to 7.18 eV, ε₁ is negative for one polarisation and positive for another, and that is the widest of several such stretches. But to count as hyperbolic it has to be larger in size than ε₂ in both, and no such range is 0.05 eV wide. Within that stretch it comes nearest at 7.00 eV, where ε is 0.17 + 7.4i across c and −3.8 + 7.8i along c.", "The 4f electrons of Tm are held in the core, so their absorption is missing.", "ε₁ only grazes zero at the plasmon of 16.49 eV, so a small change in ε₁ would remove that crossing. At energies just above the plasmon it stays under 0.02, and it turns negative again at 16.69 eV. Its widest positive stretch after that is from 17.27 eV to the spectrum's end, at 24.00 eV.", "The remaining notes are on the crystal's structure and ground state.", "Tm is calculated as trivalent, with its 4f electrons held in the core, so their moment and levels are left out. For the structure and ground state, its PAW file is pslibrary's, regenerated with an added f projector that was set by agreement with VASP."]}, "run_times": {"this_property": ["Our DFT code, r²SCAN single point with independent-particle optics (5 atoms, 864 k-points, 41 empty bands, k·p interpolation between the k-points): 14 s on 16 vCPUs (Intel Xeon)."]}}